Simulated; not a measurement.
{"formula": "Li3Mn5Cr3O16", "space_group": "Cm", "property": "electric field gradients and quadrupole couplings", "method": {"name": "r²SCAN+U (U = 1.7 eV on Mn and 1 eV on Cr)", "program": "dft", "known_error": "In our tests on 74 crystals, none a known magnet or with a U, 83 quadrupole couplings lay typically 10% from the measured ones, but small ones can be far off, and in four salts with nearly degenerate d orbitals Fe's Mössbauer splittings were mostly 1.6 to 3 times too large."}, "notes": ["The gradients are for atoms at rest. Vzz is the tensor's principal value of largest size. A coupling is the size of eQVzz/h, for the isotope's tabulated quadrupole moment Q (Stone, IAEA, INDC(NDS)-0833, 2021). A site's number counts its element's sites in the structure's order.", "The gradients are those of the magnetic state, whose order, uneven filling of the orbitals or slight distortion can give a site a gradient or an asymmetry that the structure's symmetry forbids. Where it makes a site's atoms differ, the largest is given. An NQR line leaves out the hyperfine field of that order, which would split it.", "The remaining notes are on the crystal's structure and ground state.", "In our tests on oxides, the gap in r²SCAN with a U missed measured ones by 0.5 eV on average, and was about as often too wide as too narrow.", "r²SCAN+U can choose the wrong magnetic order, or give one to a crystal that really has none."], "caution": "Some of these results are doubtful; see the notes after them.", "values": {"sites": {"Li1": {"Vzz_1e21_V_per_m2": -0.017, "asymmetry": 0.82, "isotope": "7Li", "quadrupole_coupling_size_MHz": 0.016, "highest_NQR_line_MHz": 0.009}, "Li2": {"Vzz_1e21_V_per_m2": 0.023, "asymmetry": 0.03, "isotope": "7Li", "quadrupole_coupling_size_MHz": 0.023, "highest_NQR_line_MHz": 0.011}, "Li3": {"Vzz_1e21_V_per_m2": 0.024, "asymmetry": 0.51, "isotope": "7Li", "quadrupole_coupling_size_MHz": 0.023, "highest_NQR_line_MHz": 0.012}, "Mn1": {"Vzz_1e21_V_per_m2": -2.75, "asymmetry": 0.89, "Vzz_axis": "at 46° to its shortest bond (to O)", "isotope": "55Mn", "quadrupole_coupling_size_MHz": 21.9, "highest_NQR_line_MHz": 5.92}, "Mn2": {"Vzz_1e21_V_per_m2": 2.43, "asymmetry": 0.96, "Vzz_axis": "at 75° to its shortest bond (to O)", "isotope": "55Mn", "quadrupole_coupling_size_MHz": 19.4, "highest_NQR_line_MHz": 5.17}, "Mn3": {"Vzz_1e21_V_per_m2": -2.97, "asymmetry": 0.67, "Vzz_axis": "at 18° to its shortest bond (to O)", "isotope": "55Mn", "quadrupole_coupling_size_MHz": 23.7, "highest_NQR_line_MHz": 6.63}, "Cr1": {"Vzz_1e21_V_per_m2": -2.42, "asymmetry": 0.96, "isotope": "53Cr", "quadrupole_coupling_size_MHz": 8.78, "highest_NQR_line_MHz": 5.02}, "Cr2": {"Vzz_1e21_V_per_m2": -2.23, "asymmetry": 0.52, "isotope": "53Cr", "quadrupole_coupling_size_MHz": 8.08, "highest_NQR_line_MHz": 4.22}, "Cr3": {"Vzz_1e21_V_per_m2": 2.2, "asymmetry": 0.45, "isotope": "53Cr", "quadrupole_coupling_size_MHz": 7.99, "highest_NQR_line_MHz": 4.13}, "O1": {"Vzz_1e21_V_per_m2": -4.53, "asymmetry": 0.54, "isotope": "17O", "quadrupole_coupling_size_MHz": 2.81, "highest_NQR_line_MHz": 0.801}, "O2": {"Vzz_1e21_V_per_m2": -3.16, "asymmetry": 0.26, "isotope": "17O", "quadrupole_coupling_size_MHz": 1.96, "highest_NQR_line_MHz": 0.579}, "O3": {"Vzz_1e21_V_per_m2": -3.73, "asymmetry": 0.04, "isotope": "17O", "quadrupole_coupling_size_MHz": 2.31, "highest_NQR_line_MHz": 0.692}, "O4": {"Vzz_1e21_V_per_m2": -4.24, "asymmetry": 0.53, "isotope": "17O", "quadrupole_coupling_size_MHz": 2.63, "highest_NQR_line_MHz": 0.75}, "O5": {"Vzz_1e21_V_per_m2": -5.84, "asymmetry": 0.49, "isotope": "17O", "quadrupole_coupling_size_MHz": 3.62, "highest_NQR_line_MHz": 1.04}, "O6": {"Vzz_1e21_V_per_m2": -4.08, "asymmetry": 0.56, "isotope": "17O", "quadrupole_coupling_size_MHz": 2.53, "highest_NQR_line_MHz": 0.719}, "O7": {"Vzz_1e21_V_per_m2": -4.27, "asymmetry": 0.54, "isotope": "17O", "quadrupole_coupling_size_MHz": 2.64, "highest_NQR_line_MHz": 0.755}, "O8": {"Vzz_1e21_V_per_m2": -4.95, "asymmetry": 0.54, "isotope": "17O", "quadrupole_coupling_size_MHz": 3.07, "highest_NQR_line_MHz": 0.875}, "O9": {"Vzz_1e21_V_per_m2": 4.51, "asymmetry": 0.64, "isotope": "17O", "quadrupole_coupling_size_MHz": 2.79, "highest_NQR_line_MHz": 0.784}, "O10": {"Vzz_1e21_V_per_m2": -5.54, "asymmetry": 0.49, "isotope": "17O", "quadrupole_coupling_size_MHz": 3.43, "highest_NQR_line_MHz": 0.986}, "O11": {"Vzz_1e21_V_per_m2": -4.43, "asymmetry": 0.59, "isotope": "17O", "quadrupole_coupling_size_MHz": 2.74, "highest_NQR_line_MHz": 0.776}, "O12": {"Vzz_1e21_V_per_m2": 4.14, "asymmetry": 0.72, "isotope": "17O", "quadrupole_coupling_size_MHz": 2.56, "highest_NQR_line_MHz": 0.711}}}, "structure": {"cell": {"a": 10.108, "b": 5.739, "c": 9.964, "beta": 109.12}, "sites": [["Li", "2a", 0, 0, 0], ["Li", "2a", 0.1339, 0, 0.3741], ["Li", "2a", 0.5026, 0, 0.5077], ["Mn", "2a", 0.3163, 0, 0.9363], ["Mn", "4b", 0.3174, 0.2519, 0.1886], ["Mn", "4b", 0.3168, 0.2499, 0.6904], ["Cr", "2a", 0.0672, 0, 0.6913], ["Cr", "2a", 0.5687, 0, 0.1876], ["Cr", "2a", 0.8177, 0, 0.44], ["O", "2a", 0.2031, 0, 0.5841], ["O", "2a", 0.213, 0, 0.0707], ["O", "2a", 0.4186, 0, 0.8069], ["O", "2a", 0.4319, 0, 0.2937], ["O", "2a", 0.7069, 0, 0.087], ["O", "2a", 0.7108, 0, 0.5763], ["O", "2a", 0.9247, 0, 0.3024], ["O", "2a", 0.9298, 0, 0.7949], ["O", "4b", 0.2017, 0.2683, 0.3038], ["O", "4b", 0.2058, 0.2217, 0.8104], ["O", "4b", 0.4309, 0.2252, 0.0681], ["O", "4b", 0.4331, 0.2696, 0.5748]], "relaxed_in": "r²SCAN+U (U = 1.7 eV on Mn and 1 eV on Cr)", "starting_structure": "a calculated one from the Alexandria database"}, "ground_state": {"method": "r²SCAN+U", "program": "dft", "energy_above_hull_meV_per_atom": 12, "magnetic_order": "ferrimagnetic"}, "notes_on_the_results": {"notes": ["By Löwdin's projections, Mn1's d orbitals hold 4.98 electrons, and dxy + dx²−y² − (dxz + dyz)/2 − dz² is −0.01, with z along the axis of Vzz; Mn2's d orbitals hold 4.97 electrons, and dxy + dx²−y² − (dxz + dyz)/2 − dz² is +0.02, with z along the axis of Vzz; Mn3's d orbitals hold 4.98 electrons, and dxy + dx²−y² − (dxz + dyz)/2 − dz² is −0.03, with z along the axis of Vzz. These counts move charge from anions to cations, so they compare only between sites with like neighbours, and to about 0.03 electron. A positive imbalance makes Vzz more positive, but uneven p orbitals, which aren't counted, often outweigh it.", "Where the asymmetry is near 1, Vzz's sign and axis say little."]}, "run_times": {"this_property": ["r²SCAN+U single point with electric field gradients (27 atoms, 160 k-points, spin-polarised): 4.9 min on 16 vCPUs (Intel Xeon).", "r²SCAN+U single point (27 atoms, 160 k-points, spin-polarised): 77 s on 16 vCPUs (AMD EPYC).", "Together these used 99 vCPU-minutes."]}}